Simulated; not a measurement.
{"formula": "SrEuAsBr", "space_group": "R3m", "property": "magnetic ordering temperature, exchange couplings and magnons", "method": {"name": "r²SCAN+U (U = 5.4 eV on Eu) linear response, with a classical Monte Carlo", "program": "The DFT code and UppASD 6.0.2"}, "notes": ["These values belong to the calculated collinear order, which may well not be the real one, and another order would have others.", "The spins are turned slightly, with all the electrons free to relax, and the energy is mapped on E = −Σ J e·e over pairs of unit vectors, so a positive J favours parallel spins.", "The model leaves out anisotropy, which can hold a collinear order against a small gain.", "The Curie–Weiss temperature is much rougher than an ordering temperature, and can have the wrong sign where couplings compete.", "A coupling's neighbours are the number of such pairs that an atom of its first site has, on average.", "The remaining notes are on the crystal's structure and ground state.", "r²SCAN can make the volume of a compound of divalent Eu 5% too small."], "caution": "Some of these results are doubtful; see the notes after them.", "structure": {"cell": {"a": 4.458, "c": 21.72}, "sites": [["Sr", "3a", 0, 0, 0], ["Eu", "3a", 0, 0, 0.479], ["As", "3a", 0, 0, 0.7421], ["Br", "3a", 0, 0, 0.239]], "relaxed_in": "r²SCAN+rVV10", "starting_structure": "a calculated one from the Open Quantum Materials Database"}, "values": {"curie_temperature_K": null, "mean_field_temperature_K": null, "curie_weiss_temperature_K": -2.2, "model_keeps_the_order": false, "magnon_bandwidth_meV": null, "mean_spins_with_what_they_induce_μB": {"Eu": 7.0}, "chief_couplings": [{"pair": "Eu–Eu", "distance_Å": 4.46, "neighbours": 6, "J_meV": -0.05}, {"pair": "Eu–Eu", "distance_Å": 8.92, "neighbours": 6, "J_meV": -0.05}]}, "ground_state": {"method": "r²SCAN+rVV10", "program": "dft", "energy_above_hull_meV_per_atom": 7, "magnetic_order": "ferromagnetic", "kind_of_order_is_decided_in_this_method": false}, "notes_on_the_results": {"notes": ["Europium's couplings are weak, so they can be sensitive to the PAW data, to the U, and to the orbitals on which that acts, which here are orthogonalised pseudo-atomic ones.", "In this calculation it is an insulator.", "All of one atom's couplings add up to: Eu −0.56 meV. The model fades them out between 7 and 14 Å, and each sum is of the faded ones, though the chief couplings are given whole.", "Cooled in UppASD, the model ends in a spiral or canted state, 0.39 meV per spin below this order. In that state the Eu–Eu pairs at 4.46 Å that are parallel in this order have a mean cosine of −0.50, and the Eu–Eu pairs at 8.92 Å that are parallel in this order have a mean cosine of −0.49.", "In a classical Monte Carlo (UppASD) the cooled state orders at 0.39 K, against 0.81 K in mean field. Since that state isn't the collinear order that was calculated, neither of its temperatures is given as a value. Couplings from small turns may not hold so far from the calculated order, so they suggest only that turning some spins would lower it. In one direction the order has next to no stiffness, so the Monte Carlo's figure depends much on the shape of the sample that was simulated, and isn't given as a value.", "The response is on a k-mesh of 196 points, with a smearing of 0.05 eV.", "The remaining notes are on the crystal's structure and ground state.", "The magnetic order is undecided, since the lowest states are too close to rank with confidence.", "r²SCAN puts europium's filled 4f states too high, which often closes a gap, and then makes its magnetic order unreliable. In that functional the crystal's electrons nearly fill whole bands, so the real one may well be a semiconductor.", "r²SCAN+rVV10 can choose the wrong magnetic order in a metal."]}, "run_times": {"this_property": ["r²SCAN+U single point (4 atoms, 108 k-points, spin-polarised, light settings): 13 s on 4 vCPUs (Intel Xeon).", "r²SCAN+U single point with exchange couplings (4 atoms, 196 k-points, spin-polarised): 7.5 min on 4 vCPUs (Intel Xeon).", "UppASD, classical Heisenberg Monte Carlo temperature scan with the model's ground state (1 spin and 45 couplings per cell, supercells of some thousands of spins): 3.9 min on 2 vCPUs (Intel Xeon).", "Together these used 38 vCPU-minutes."]}}